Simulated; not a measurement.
{"subject": "Diffusion of one Hf adatom on Ni(100)", "series": ["Adatoms on Ni(100), in which the adatom changes", "Hf adatoms on metals' fcc (100) faces, in which the substrate's metal changes"], "substrate": "The cell has Ni₈₀ and one adatom, in 10.05 × 10.05 Å at 90°, and is 23.0 Å high. It was cut from the fcc crystal (a = 3.554 Å in RPBE), with close-packed rows along x, and its lowest 32 atoms are held. In RPBE the slab's moments of over 0.3 μB are all parallel. The clean slab was relaxed in each semilocal method, also from one random shake, which found nothing lower by over 0.02 eV. No other reconstruction was tried, whatever the real face does.", "method": {"RPBE": "Plane-wave PAW in the DFT code, with a cutoff of 420 eV (the middle of a smooth one), 3 × 3 k-points centred on Γ, Gaussian smearing of 0.15 eV extrapolated to zero, and a dipole correction. Spin is collinear, with a free moment. Each site and saddle is converged to 0.03 eV/Å on DFT's own forces, and each saddle's DFT curvature along its path is negative or nearly zero, unless a doubt says otherwise. Forces had an SCF tolerance of 1e-6 eV an atom, which is looser than the default. Each energy had the default, and the program's search for lower electronic states. In a magnetic slab that search keeps the order of the slab's moments.", "r²SCAN+rVV10": "Converged in the same way at its own lattice constant (-2.5%), with a cutoff of 510 eV. Its points began at RPBE's, and it had no search of its own for other sites or paths.", "search": "The learned potential PET-OMat-S v1.0.0, corrected to this case's 24 RPBE points, proposed the structures. From 5 unlike places it found 1 site and traced 1 path between sites, and 2 exchanges with one surface atom, of which DFT followed the lowest if it came within about 0.6 eV of the hops. Every energy here is DFT's, but which sites a saddle joins, and the stability of each point in other directions, rest on that corrected potential.", "left_out": "The energies have no zero-point or thermal part, and no spin–orbit coupling. The cell is neutral, and the surface has no defects but those named."}, "known_errors": ["Against 87 measured barriers on flat faces, mostly of metals, r²SCAN+rVV10's median error is 26% (0.08 eV), more often too high than too low, which misses our mark of 20%. Between cases that share an adatom or a substrate and differ by over 0.1 eV, it has the right order in 169 of 186 pairs, with a mean error of 47% of the mean difference. The measurements have errors too, and those of different laboratories sometimes differ severalfold. On the 67 that all three have, the median errors are 25% in r²SCAN+rVV10, 26% in PBEsol and 19% in RPBE.", "Against 26 measured adsorption energies of metal atoms, nearly all on metals, r²SCAN+rVV10's median error is 26% (0.53 eV; always guessing the measured median gives 15%), and it binds too strongly in 21. That misses our mark of 10%.", "A harder search from other starts, begun on another potential, was made for 24 random cases of this sort. It changed none of 31 barriers by over 0.03 eV, and 2 more had a value in only one of the searches. Rearranged structures are only met by chance, and it met one over 0.1 eV below the usual search's lowest in 1 of those cases. In one its lowest site was 1.6 eV (20%) higher.", "In 15 random cases on flat metals, two more layers with a finer k-mesh and more vacuum changed barriers by a mean of 0.01 eV (2% of their mean size) and at most 0.03 eV, and adsorption energies by a mean of 0.04 eV (1% or less of their mean size) and at most 0.14 eV. In 1 case the larger cell gave no barrier. In one more the two cells' lowest sites were unlike structures, 2.8 eV apart.", "In 11 random cases on flat metals, a wider cell changed barriers by a mean of 0.01 eV (3% of their mean size) and at most 0.07 eV, and adsorption energies by a mean of 0.04 eV (1% of their mean size) and at most 0.11 eV. In one more the two cells' lowest sites were unlike structures, 1.1 eV apart."], "meanings": "An adsorption energy is from the clean slab and the free atom, and is negative where the atom binds. A barrier for hopping is the highest saddle on the lowest route that was found from the adatom's lowest site to a copy of it, less that site's energy. A structure counts as rearranged, and not as a site, if an atom of the slab has left its place, or if the adatom lies over 2 Å below where it would touch the slab from above (by covalent radii). In an exchange the adatom takes a surface atom's place, and that atom becomes the adatom. Its barrier also counts from the lowest site.", "energies_eV": {"barrier for hopping, in the easiest direction": {"RPBE": 0.678, "r²SCAN+rVV10": 0.632}, "barrier for exchange with a surface atom": {"RPBE": 1.049, "r²SCAN+rVV10": 1.076}, "adsorption energy": {"RPBE": -6.217, "r²SCAN+rVV10": -7.035}}, "rates_per_second": {"about": "At 25, 100, 250 and 400 °C, for crossing one copy of that saddle from the site that its barrier counts from, by transition-state theory with no tunnelling or recrossing. Every method takes RPBE's prefactors, which treat the adatom alone, on a held slab, as a quantum harmonic oscillator. The prefactors haven't been checked against measurements, and an error of 0.1 eV in a barrier changes a rate 49-fold at 25 °C and 5.6-fold at 400 °C.", "hopping, in the easiest direction": {"prefactor": "1.7e12, 1.7e12, 1.7e12, 1.7e12 (from vibrations of 2.3, 2.3 and 4.2 THz at the site, and 2.9 and 4.5 THz across the saddle)", "RPBE": "5.9e0, 1.2e3, 5.0e5, 1.4e7", "r²SCAN+rVV10": "3.5e1, 5.0e3, 1.4e6, 3.2e7"}, "exchange with a surface atom": {"prefactor": "1.7e12, 1.7e12, 1.7e12, 1.7e12 (assumed to be that for hopping in the easiest direction, so these rates may be tenfold off or more)", "RPBE": "3.2e-6, 1.2e-2, 1.3e2, 2.4e4", "r²SCAN+rVV10": "1.1e-6, 5.0e-3, 7.4e1, 1.5e4"}}, "routes_in_RPBE": {"barrier for hopping, in the easiest direction": "Routes of this height span the whole plane. On the corrected potential one of them has 1 move, of 2.5 Å, and advances by (2.5, 0.0) Å.", "barrier for exchange with a surface atom": "On the corrected potential the Ni atom that is pushed out ends 2.7 Å from where the adatom was."}, "sites_and_saddles_in_RPBE": {"lowest site": {"place": "a fourfold hollow", "nearest_neighbours_A": "4 Ni at 2.43", "height_over_the_clean_slab's_outermost_atom_A": 1.66, "most_displaced_atom_of_the_slab": "Ni, by 0.06 Å", "adatom's_Bader_charge_e": 1.1, "adatom's_Hirshfeld_moment_muB_along_the_top_layer's": -0.23, "change_in_the_work_function_eV": -0.94, "atoms_around_the_adatom_A": "Hf 0.00 0.00 0.00; Ni 1.28 1.28 -1.62; Ni -1.28 1.28 -1.62; Ni 1.28 -1.28 -1.62; Ni -1.28 -1.28 -1.62; Ni 0.00 0.00 -3.36"}, "saddle of the hop": {"energy_over_the_lowest_site_eV": 0.678, "place": "a bridge", "nearest_neighbours_A": "2 Ni at 2.26", "height_over_the_clean_slab's_outermost_atom_A": 1.66, "most_displaced_atom_of_the_slab": "Ni, by 0.18 Å", "adatom's_Bader_charge_e": 1.08, "adatom's_Hirshfeld_moment_muB_along_the_top_layer's": -0.25, "change_in_the_work_function_eV": -0.89, "adatom's_rough_share_of_the_motion_along_the_path": 0.93, "atoms_around_the_adatom_A": "Hf 0.00 0.00 0.00; Ni 1.41 0.00 -1.77; Ni -1.41 0.00 -1.76; Ni 1.24 2.45 -1.59; Ni -1.24 2.45 -1.59; Ni -1.24 -2.45 -1.59; Ni 1.24 -2.45 -1.59; Ni 0.00 1.27 -3.39; Ni 0.00 -1.27 -3.39; Ni 3.80 0.00 -1.69; Ni -3.80 0.00 -1.69"}, "saddle of the exchange": {"energy_over_the_lowest_site_eV": 1.049, "nearest_neighbours_A": "1 Ni at 2.31, 1 Ni at 2.35, 1 Ni at 2.51, 1 Ni at 2.76", "height_over_the_clean_slab's_outermost_atom_A": 1.29, "most_displaced_atom_of_the_slab": "Ni, by 1.22 Å, with its neighbours 1 Ni at 2.24, 1 Ni at 2.28, 1 Ni at 2.30, 1 Ni at 2.57, 1 Ni at 2.65 Å", "adatom's_Bader_charge_e": 1.22, "adatom's_Hirshfeld_moment_muB_along_the_top_layer's": -0.22, "change_in_the_work_function_eV": -0.74, "adatom's_rough_share_of_the_motion_along_the_path": 0.33, "atoms_around_the_adatom_A": "Hf 0.00 0.00 0.00; Ni 1.74 -0.60 -1.40; Ni -2.01 -0.41 -1.14; Ni -0.96 1.97 -1.24; Ni 1.57 1.91 -1.23; Ni 0.31 0.69 -2.96; Ni -0.87 -2.79 -1.21; Ni 0.36 -1.78 -3.02; Ni 1.63 -3.03 -1.28; Ni -2.18 0.76 -3.15; Ni -3.42 1.82 -1.28; Ni -2.14 -1.81 -3.07"}, "end of the exchange": {"nearest_neighbours_A": "1 Ni at 2.55, 2 Ni at 2.58, 2 Ni at 2.65, 1 Ni at 2.70, 2 Ni at 2.71, 1 Ni at 2.79", "height_over_the_clean_slab's_outermost_atom_A": 0.38, "most_displaced_atom_of_the_slab": "Ni, by 2.69 Å, with its neighbours 1 Ni at 2.33, 2 Ni at 2.44, 1 Hf at 2.55 Å", "place": "in the place of the atom that it pushed out", "adatom's_Bader_charge_e": 1.48, "adatom's_Hirshfeld_moment_muB_along_the_top_layer's": -0.24, "change_in_the_work_function_eV": -0.34, "atoms_around_the_adatom_A": "Hf 0.00 0.00 0.00; Ni -1.53 1.53 1.35; Ni 2.55 0.06 -0.40; Ni -0.06 -2.55 -0.40; Ni -2.63 0.11 -0.31; Ni -0.11 2.63 -0.31; Ni 1.20 -1.20 -2.10; Ni 1.17 1.31 -2.07; Ni -1.31 -1.17 -2.07; Ni -1.32 1.32 -2.07; Ni 2.42 -2.42 -0.37; Ni 2.41 2.55 -0.36; Ni -2.55 -2.41 -0.37; Ni -2.63 2.62 -0.40; Ni -0.07 0.06 -3.87"}}, "clean_surface": {"work_function_eV": {"RPBE": 4.72, "r²SCAN+rVV10": 5.06}, "top_layer's_d_band_centre_from_the_Fermi_level_eV": {"RPBE": {"Ni": -1.35}}, "largest_Hirshfeld_moment_of_an_atom_muB": {"RPBE": 0.75, "r²SCAN+rVV10": 0.79}}, "free_atom": {"moment_muB": {"RPBE": 2.0, "r²SCAN+rVV10": 2.0}}, "run_times": ["r²SCAN+rVV10 relaxation of a bulk metal in the DFT code (1 atoms): 9 s on 8 vCPUs (AMD EPYC).", "r²SCAN+rVV10 relaxation of a clean slab (80 atoms): 512 s on 16 vCPUs (AMD EPYC).", "RPBE relaxation of a bulk metal in the DFT code (1 atoms): 8 s on 8 vCPUs (AMD EPYC).", "RPBE relaxation of a clean slab, 2 runs (80 atoms): 27 to 224 s each on 16 vCPUs (AMD EPYC).", "search for sites and paths on the learned potential PET-OMat-S v1.0.0 (81 atoms): 124 s on 8 vCPUs (AMD EPYC).", "RPBE single points that steer the search in the DFT code, 5 runs (81 atoms): 17 to 27 s each on one H100.", "search for sites and paths on the learned potential PET-OMat-S v1.0.0, corrected to the DFT points so far, 3 runs (81 atoms): 109 to 165 s each on 8 vCPUs (AMD EPYC, Intel Xeon).", "RPBE points that settle a minimum, and its search for lower states, in the DFT code, 2 runs (81 atoms): 50 to 68 s each on one H100.", "RPBE points that settle a saddle, and its search for lower states, in the DFT code, 2 runs (81 atoms): 42 to 47 s each on one H100.", "RPBE single point of a clean slab, with the search for lower states, in the DFT code (80 atoms): 217 s on 16 vCPUs (AMD EPYC).", "RPBE states of a free atom in the DFT code (1 atoms): 27 s on 8 vCPUs (AMD EPYC).", "RPBE single points for the adatom's vibrations in the DFT code, 2 runs (81 atoms): 37 to 41 s each on one H100.", "r²SCAN+rVV10 single point of a clean slab, with the search for lower states, in the DFT code (80 atoms): 424 s on 16 vCPUs (AMD EPYC).", "r²SCAN+rVV10 states of a free atom in the DFT code (1 atoms): 101 s on 8 vCPUs (AMD EPYC).", "r²SCAN+rVV10 points that settle a minimum, and its search for lower states, in the DFT code (81 atoms): 58 s on one H100.", "r²SCAN+rVV10 points that settle a saddle, and its search for lower states, in the DFT code, 2 runs (81 atoms): 67 to 82 s each on one H100."]}